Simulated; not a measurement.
{"material": "amorphous Si₀.₉Sr₀.₁O₁.₉ on GaN", "family": "amorphous insulators on GaN and silicon carbide", "design": {"channel": "GaN", "host": "Si", "guest": "Sr", "share": 0.1, "nitrogen": 0}, "what": "one cell of amorphous Si₀.₉Sr₀.₁O₁.₉", "formula": "Sr4O76Si36", "method": "Quenched from the melt with the learned potential PET-MAD, which also gave the vibrations, and relaxed with its cell in r²SCAN (our DFT code). The gap with vibrations is from one snapshot, so its difference from the gap at rest is noisy. A gap is at Γ. It passes over one filled level for every 20 anions, and up to as many empty ones that are spread over fewer than ten atoms. The optical permittivity is from r²SCAN in VASP.", "check_against_measurements": {"summary": "Barriers for holes were compared with 18 photoemission values from three groups, mostly of simple oxides on GaN. A change of insulator within one group's values was 0.63 eV off, against 1.03 eV for predicting no change, but among the metal oxides alone it was hardly better than predicting no change. Barriers for electrons failed the same check (1.6 eV off, no better than no change), and oxynitrides, the interface's own dipole and the other properties are unchecked.", "properties": {"barrier for holes": {"bar": "missed, with an error in a change of 0.63 eV, where 0.5 was allowed and predicting no change gives 1.03", "least_change_taken_as_resolved": "0.65 eV"}}, "failed": {"barrier for electrons": "an error in a change of 1.63 eV, against a bar of 0.50 and 1.60 for predicting no change"}}, "known_limit": "Against 12 measured cases on GaN and SiC, ten of this method's conduction edges were within about 0.8 eV, as often high as low. MgO's was about 3 eV too low, and that of an oxide of Al and Ti 1.5 eV too high. So a change in the barrier for electrons between insulators was no better than predicting none.", "caveats": ["By our own rule, a cell is partly crystallised if its cations' strongest Bragg peak is over half a perfect crystal's. Glassy ones have 0.15 to 0.4 of it, and some lie between.", "The hybrid's gaps of these glasses can miss those of real films by about 2 eV either way. Silica's is 9.9 eV against a measured 8.9 (Afanas'ev and Stesmans, 2000), and MgO's barriers on GaN are 2.3 eV for holes and 0.1 for electrons, against a measured 1.2 and 2.8 (Supardan and colleagues, 2019)."], "quench_ps": 13.8, "partly_crystallised": false, "density_g_cm3": 2.562, "optical_permittivity_zz": 2.272, "gap_ev": {"r2scan": 4.809, "hse06": 5.879, "dielectric_dependent_pbe0": 8.509, "dielectric_dependent_pbe0_with_vibrations": 8.343}, "cations": {"Si": {"anions_around": 4.0, "median_bond_angstrom": 1.623}, "Sr": {"anions_around": 6.25, "median_bond_angstrom": 2.595}}, "largest_force_left_ev_angstrom": 0.038, "structure_from_learned_potential": {"lattice_angstrom": [[11.852, 0.0, 0.0], [0.0, 11.852, 0.0], [0.0, 0.0, 11.852]], "sites_fractional": [["O", 0.782, 0.0812, 0.2353], ["Sr", 0.7311, 0.1165, 0.7518], ["O", 0.2448, 0.327, 0.5443], ["Si", 0.5798, 0.2363, 0.0152], ["Si", 0.2908, 0.8362, 0.3665], ["O", 0.6358, 0.5322, 0.2696], ["O", 0.0259, 0.3466, 0.5866], ["Si", 0.4822, 0.261, 0.3493], ["Si", 0.3906, 0.9338, 0.7325], ["O", 0.2157, 0.2662, 0.9319], ["O", 0.8744, 0.5145, 0.7551], ["O", 0.6526, 0.8035, 0.5749], ["O", 0.6616, 0.5263, 0.8951], ["O", 0.398, 0.7162, 0.1445], ["Si", 0.2875, 0.9643, 0.9615], ["O", 0.9361, 0.6916, 0.0445], ["O", 0.6332, 0.697, 0.7641], ["Si", 0.6736, 0.1658, 0.2467], ["O", 0.7754, 0.9188, 0.0768], ["O", 0.3137, 0.9006, 0.8427], ["O", 0.3533, 0.2128, 0.3696], ["Sr", 0.1272, 0.1262, 0.2936], ["O", 0.3653, 0.5326, 0.5255], ["Si", 0.4404, 0.6341, 0.0447], ["O", 0.9339, 0.3318, 0.2721], ["O", 0.0164, 0.3514, 0.8431], ["Si", 0.6924, 0.5498, 0.3942], ["Si", 0.7664, 0.7613, 0.5143], ["O", 0.0323, 0.2968, 0.0587], ["Si", 0.2801, 0.6383, 0.5077], ["O", 0.0134, 0.4907, 0.1395], ["Si", 0.3444, 0.2226, 0.9176], ["Si", 0.5159, 0.4755, 0.227], ["O", 0.8367, 0.683, 0.6022], ["O", 0.2452, 0.662, 0.6371], ["Si", 0.0568, 0.1057, 0.7204], ["O", 0.4316, 0.5223, 0.3248], ["O", 0.4902, 0.3497, 0.4555], ["O", 0.5412, 0.6959, 0.9732], ["O", 0.3463, 0.7447, 0.4519], ["Si", 0.1505, 0.3355, 0.6435], ["O", 0.3306, 0.0902, 0.9456], ["Si", 0.9387, 0.9037, 0.39], ["O", 0.4436, 0.2642, 0.0023], ["Si", 0.0373, 0.3625, 0.1836], ["O", 0.4629, 0.0469, 0.7553], ["Si", 0.8889, 0.7594, 0.9338], ["Si", 0.0968, 0.7101, 0.3503], ["O", 0.4759, 0.8326, 0.7063], ["O", 0.0374, 0.615, 0.6525], ["O", 0.7514, 0.7399, 0.9453], ["O", 0.5702, 0.1556, 0.3414], ["Si", 0.4684, 0.4856, 0.4525], ["Si", 0.3064, 0.2142, 0.5001], ["O", 0.1648, 0.6199, 0.4315], ["O", 0.3682, 0.9146, 0.0599], ["O", 0.896, 0.8921, 0.256], ["O", 0.766, 0.5393, 0.0878], ["O", 0.8538, 0.2652, 0.4767], ["Si", 0.2055, 0.9958, 0.5549], ["O", 0.8179, 0.3789, 0.9239], ["O", 0.107, 0.9977, 0.6513], ["O", 0.1611, 0.6362, 0.8376], ["O", 0.6401, 0.3556, 0.0401], ["O", 0.399, 0.1683, 0.5838], ["O", 0.5644, 0.8614, 0.1576], ["O", 0.6731, 0.9192, 0.7744], ["O", 0.8404, 0.3111, 0.7067], ["O", 0.1474, 0.6562, 0.0634], ["Si", 0.8877, 0.3915, 0.8101], ["Si", 0.9131, 0.6333, 0.7027], ["Si", 0.7251, 0.4537, 0.9963], ["O", 0.339, 0.6013, 0.9612], ["O", 0.9653, 0.0369, 0.0878], ["O", 0.6281, 0.1561, 0.919], ["O", 0.9975, 0.0216, 0.4031], ["O", 0.4866, 0.5204, 0.1036], ["O", 0.1971, 0.7781, 0.2862], ["Si", 0.4673, 0.1771, 0.7031], ["Si", 0.0219, 0.9905, 0.9672], ["Si", 0.104, 0.3416, 0.9512], ["Sr", 0.735, 0.7272, 0.1688], ["O", 0.7959, 0.462, 0.4042], ["O", 0.0156, 0.666, 0.2511], ["O", 0.2153, 0.9245, 0.4389], ["O", 0.0182, 0.7936, 0.4225], ["O", 0.501, 0.3391, 0.2371], ["O", 0.7264, 0.2851, 0.2888], ["O", 0.0233, 0.0729, 0.852], ["O", 0.38, 0.8952, 0.2837], ["O", 0.1456, 0.3179, 0.2458], ["O", 0.1441, 0.2132, 0.7114], ["O", 0.9478, 0.8825, 0.9316], ["Si", 0.2039, 0.5896, 0.9584], ["Si", 0.0276, 0.6232, 0.1223], ["Si", 0.6131, 0.8205, 0.7059], ["Si", 0.9149, 0.2683, 0.5978], ["O", 0.8281, 0.8738, 0.4688], ["O", 0.5912, 0.5382, 0.4859], ["O", 0.7397, 0.6797, 0.4026], ["O", 0.1806, 0.4522, 0.7086], ["O", 0.1537, 0.961, 0.9946], ["O", 0.3136, 0.954, 0.6233], ["O", 0.1603, 0.4633, 0.9698], ["Si", 0.8306, 0.3364, 0.3591], ["Si", 0.8522, 0.9853, 0.1617], ["O", 0.92, 0.7164, 0.8095], ["O", 0.6049, 0.1589, 0.1292], ["Si", 0.1572, 0.5886, 0.7104], ["Sr", 0.6066, 0.9571, 0.9779], ["Si", 0.4326, 0.8484, 0.1642], ["Si", 0.6487, 0.66, 0.8924], ["O", 0.9435, 0.1416, 0.6486], ["O", 0.5892, 0.2188, 0.6794], ["O", 0.2043, 0.1218, 0.4975], ["O", 0.3848, 0.2479, 0.7896]]}, "structure_after_r2scan": {"lattice_angstrom": [[11.956, 0.171, -0.059], [0.171, 12.072, 0.276], [-0.059, 0.276, 11.581]], "sites_fractional": [["O", 0.7873, 0.082, 0.234], ["Sr", 0.7348, 0.1196, 0.7537], ["O", 0.2399, 0.3231, 0.5326], ["Si", 0.5768, 0.2359, 0.0144], ["Si", 0.2893, 0.8313, 0.3677], ["O", 0.6212, 0.5535, 0.2673], ["O", 0.0234, 0.3494, 0.5784], ["Si", 0.4966, 0.2676, 0.3584], ["Si", 0.39, 0.9362, 0.7316], ["O", 0.2155, 0.2635, 0.9328], ["O", 0.8725, 0.5173, 0.7615], ["O", 0.6493, 0.8153, 0.5671], ["O", 0.6682, 0.5311, 0.8907], ["O", 0.4005, 0.7119, 0.1431], ["Si", 0.2832, 0.9621, 0.9604], ["O", 0.9347, 0.6848, 0.0446], ["O", 0.6417, 0.7057, 0.7598], ["Si", 0.6829, 0.171, 0.2504], ["O", 0.7683, 0.9273, 0.0712], ["O", 0.3078, 0.9037, 0.8395], ["O", 0.3691, 0.2224, 0.3652], ["Sr", 0.1115, 0.1224, 0.2776], ["O", 0.3678, 0.5271, 0.5369], ["Si", 0.4393, 0.6366, 0.0383], ["O", 0.9388, 0.3423, 0.2835], ["O", 0.0239, 0.3677, 0.8578], ["Si", 0.6829, 0.5592, 0.393], ["Si", 0.7602, 0.7651, 0.5092], ["O", 0.0466, 0.2986, 0.0767], ["Si", 0.2811, 0.6319, 0.5154], ["O", 0.0217, 0.4914, 0.1449], ["Si", 0.3423, 0.217, 0.9188], ["Si", 0.5115, 0.483, 0.2289], ["O", 0.8287, 0.682, 0.5998], ["O", 0.2404, 0.6523, 0.645], ["Si", 0.0581, 0.1056, 0.7129], ["O", 0.4246, 0.5184, 0.3289], ["O", 0.4992, 0.3506, 0.4669], ["O", 0.5425, 0.6944, 0.9685], ["O", 0.343, 0.7394, 0.4602], ["Si", 0.1489, 0.3328, 0.6341], ["O", 0.3222, 0.0868, 0.9467], ["Si", 0.9399, 0.899, 0.3862], ["O", 0.439, 0.2535, 0.007], ["Si", 0.0462, 0.3668, 0.2001], ["O", 0.459, 0.0446, 0.761], ["Si", 0.8889, 0.7577, 0.9304], ["Si", 0.0996, 0.7082, 0.3528], ["O", 0.479, 0.8378, 0.7117], ["O", 0.0309, 0.6094, 0.6474], ["O", 0.7528, 0.7394, 0.9462], ["O", 0.589, 0.1653, 0.3557], ["Si", 0.4684, 0.4829, 0.4602], ["Si", 0.3057, 0.2147, 0.4887], ["O", 0.1687, 0.6151, 0.4354], ["O", 0.3679, 0.9102, 0.0589], ["O", 0.8978, 0.8891, 0.2495], ["O", 0.7578, 0.5287, 0.0946], ["O", 0.8411, 0.2788, 0.4839], ["Si", 0.2087, 0.9985, 0.5443], ["O", 0.8217, 0.3779, 0.935], ["O", 0.1117, 0.004, 0.6424], ["O", 0.1446, 0.6136, 0.8405], ["O", 0.6307, 0.3555, 0.0245], ["O", 0.3916, 0.1667, 0.5841], ["O", 0.5645, 0.852, 0.1553], ["O", 0.6743, 0.9248, 0.7685], ["O", 0.8524, 0.3141, 0.719], ["O", 0.1484, 0.653, 0.0635], ["Si", 0.8932, 0.3958, 0.8212], ["Si", 0.9099, 0.6328, 0.7017], ["Si", 0.7219, 0.4503, 0.9978], ["O", 0.3362, 0.6152, 0.9523], ["O", 0.9602, 0.0341, 0.0793], ["O", 0.624, 0.1553, 0.9199], ["O", 0.9959, 0.0141, 0.3982], ["O", 0.4781, 0.5185, 0.0986], ["O", 0.1972, 0.7765, 0.2862], ["Si", 0.4643, 0.1732, 0.7027], ["Si", 0.0198, 0.9833, 0.9635], ["Si", 0.1145, 0.3463, 0.9647], ["Sr", 0.7352, 0.7263, 0.1672], ["O", 0.786, 0.4702, 0.3941], ["O", 0.0191, 0.6645, 0.2541], ["O", 0.2144, 0.9228, 0.433], ["O", 0.0212, 0.7902, 0.4239], ["O", 0.5172, 0.3488, 0.2442], ["O", 0.738, 0.2883, 0.2777], ["O", 0.0221, 0.0663, 0.845], ["O", 0.3828, 0.8828, 0.285], ["O", 0.1496, 0.3156, 0.2703], ["O", 0.1409, 0.2119, 0.7078], ["O", 0.9489, 0.8767, 0.9314], ["Si", 0.2064, 0.5838, 0.9624], ["Si", 0.0316, 0.6218, 0.1253], ["Si", 0.6152, 0.8294, 0.7021], ["Si", 0.9143, 0.2765, 0.6006], ["O", 0.8282, 0.8703, 0.4619], ["O", 0.5873, 0.5403, 0.4893], ["O", 0.7296, 0.6853, 0.4], ["O", 0.1779, 0.4438, 0.7007], ["O", 0.1514, 0.9547, 0.9963], ["O", 0.3183, 0.9573, 0.6152], ["O", 0.1848, 0.4552, 0.9914], ["Si", 0.8272, 0.3466, 0.3576], ["Si", 0.8482, 0.9859, 0.156], ["O", 0.9188, 0.718, 0.8042], ["O", 0.6061, 0.1654, 0.1364], ["Si", 0.1492, 0.5764, 0.7091], ["Sr", 0.596, 0.9598, 0.9721], ["Si", 0.4345, 0.8395, 0.1645], ["Si", 0.653, 0.6623, 0.8911], ["O", 0.9438, 0.1467, 0.6422], ["O", 0.585, 0.2107, 0.6754], ["O", 0.21, 0.121, 0.4769], ["O", 0.3843, 0.2443, 0.7889]]}, "run_times": ["r²SCAN and HSE06 on the channel's crystal in our DFT code (4 atoms): 11 s on 16 vCPUs (Intel Xeon).", "melt, quench and vibrations of the glass with PET-MAD, 6 runs (116 atoms): 1,965 to 3,151 s each on 4 vCPUs (AMD EPYC).", "r²SCAN relaxation of the glass in our DFT code, 6 runs (116 atoms): 172 to 852 s each on 16 vCPUs (AMD EPYC, Intel Xeon).", "levels of the glass in our DFT code, once with HSE06 and twice with dielectric-dependent PBE0, 6 runs (116 atoms): 213 to 547 s each on 16 vCPUs (AMD EPYC, Intel Xeon).", "melt and quench of the insulator on the channel with PET-MAD, 10 runs (296 atoms): 1,206 to 2,821 s each on 16 vCPUs (AMD EPYC).", "r²SCAN relaxation of the stack in our DFT code, 10 runs (386 atoms): 437 to 824 s each on 16 vCPUs (AMD EPYC, Intel Xeon)."]}